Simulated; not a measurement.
{"formula": "BaTiO3", "space_group": "C222_1", "property": "band gap under pressure", "method": {"name": "r²SCAN, from cells of slightly less and more volume with the shape and atoms relaxed, at 0 K", "program": "dft", "known_error": "In our tests of r²SCAN on nine mostly stiff crystals without moments, the gap's dE/d ln V was on average 1.0 eV from the measured one and its dE/dP 7 meV per GPa, though a soft crystal's error per GPa can be many times that."}, "notes": ["The remaining notes are on the crystal's structure and ground state.", "The crystal lies 6 meV per atom above another structure of this formula, a measured one (COD 9016624) in space group R3m.", "A real form can lie above another if it is made at high pressure or temperature. DFT can also misrank two forms, as r²SCAN puts rutile above anatase, and hcp Co above bcc.", "The gap in r²SCAN is typically 20 to 30% too narrow, by our tests."], "caution": "Some of these results are doubtful; see the notes after them.", "structure": {"cell": {"a": 5.764, "b": 9.914, "c": 13.987}, "sites": [["Ba", "4b", 0, 0.0009, 0.25], ["Ba", "8c", 0.0146, 0.3343, 0.0966], ["Ti", "4a", 0.0271, 0, 0], ["Ti", "8c", 0.0237, 0.3314, 0.8461], ["O", "4b", 0, 0.5208, 0.25], ["O", "8c", 0.0004, 0.1644, 0.9196], ["O", "8c", 0.2244, 0.2557, 0.7532], ["O", "8c", 0.2473, 0.0822, 0.0806], ["O", "8c", 0.2489, 0.0844, 0.4191]], "relaxed_in": "r²SCAN", "starting_structure": "a calculated one from the Materials Project"}, "values": {"gap_slope_with_pressure_meV_per_GPa": -33.8, "gap_slope_with_log_volume_eV": 4.1, "least_direct_gap_slope_with_log_volume_eV": 4.1, "hydrostatic_bulk_modulus_GPa": 121}, "measured": ["Measured on BaTiO3 (tetragonal, P4mm): bulk modulus 177 GPa (293 K, polycrystal average from single-crystal data).", "Measured on BaTiO3 (P4mm): bulk modulus 156 GPa.", "Measured on BaTiO3 (tetragonal, P4mm): bulk modulus 177 GPa (polycrystal, 293 K)."], "ground_state": {"method": "r²SCAN", "program": "dft", "energy_above_hull_meV_per_atom": 6, "band_gap_eV": 2.51, "magnetic_order": "none"}, "notes_on_the_results": {"notes": ["With 2% less and more volume (steps of 0.02 in ln V), and the shape and atoms relaxed, the pressure changes by +2.61 and −2.24 GPa, which is a bulk modulus of 121 GPa. Each 1% of volume changes a by 0.45%, b by 0.26% and c by 0.29%.", "The r²SCAN gap changes by −81 meV when squeezed and by +83 meV when stretched, so dE/d ln V is 4.10 eV and dE/dP is −33.8 meV per GPa.", "The gap stays direct, so the least direct gap has nearly the same slope.", "Its elastic constants didn't settle whether the structure is mechanically stable, and these results are for it with its symmetry kept."]}, "run_times": {"this_property": ["r²SCAN relaxation in a fixed cell, 6 runs (30 atoms, 96 k-points): from 25 s (1 step) to 2.0 min (6 steps) on 16 vCPUs (AMD EPYC), summing to 5.9 min.", "r²SCAN single point with band energies, 3 runs (30 atoms, 24 k-points): from 23 s (bands at 38 k-points) to 29 s (bands at 52 k-points) on 16 vCPUs (AMD EPYC), summing to 79 s.", "Together these used 1.9 vCPU-hours."]}}